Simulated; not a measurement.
{"formula": "LaPd3Sn2", "space_group": "C2/m", "property": "relaxed structure and formation energy", "method": {"name": "r²SCAN", "program": "dft", "known_error": "On alloys and other crystals with few anions or none in our tests, it missed measured formation enthalpies by 0.05 eV per atom and volumes by 1.5% on average. Its competing phases and elements may have used any of our builds. Put on one zero, their energies agreed within 0.13 meV per atom in nine of ten, but about one magnetic run in fifty ended in another state."}, "notes": ["A learned potential took the relaxation's first steps, and DFT finished it. No distortion of lower symmetry was looked for, except any that an order of spins or orbitals brings, so the crystal may be unstable against one.", "The values with spin–orbit coupling rest on a further run, with no atom moved. All the others leave it out.", "The hull is built from a list of measured and predicted phases of these elements, in the same method. Most of those were relaxed by a learned potential and then loosely by DFT, which in a few left the potential's cell as it was.", "In our tests the cohesive energies of 22 transition metals missed by 0.4 eV per atom on average, and a compound carries its elements' errors in proportion.", "The states at the Fermi level are averaged over about 0.1 eV.", "A label such as La1 counts that element's sites, in the structure's order.", "The formation energy is relative to double hcp La, fcc Pd (ferromagnetic in r²SCAN, unlike the real metal; the moments lower that metal by about 10 meV per Pd atom) and grey Sn.", "r²SCAN puts grey tin, the reference for Sn, about 0.1 eV per atom too far below white tin, the metal (against the real difference in Mehl et al., arXiv:2010.07168). So a metal's formation energy can be about 0.1 eV too high for each Sn atom, as our fit to measured intermetallics also finds, with a wide scatter. That changes its energy above the hull only where elemental Sn is a competing phase."], "values": {"formation_energy_eV_per_atom": -0.777, "energy_above_hull_meV_per_atom": 35, "cohesive_energy_eV_per_atom": 4.57, "band_gap_eV": 0.0, "states_at_fermi_level_per_eV_per_atom": 0.49, "unenhanced_sommerfeld_coefficient_mJ_per_K2_per_mol_of_atoms": 1.14, "density_g_per_cm3": 9.06, "volume_Å3_per_atom": 21.24, "magnetic_order": "none", "formation_energy_with_spin_orbit_eV_per_atom": -0.774, "band_gap_with_spin_orbit_eV": 0.0, "states_at_fermi_level_with_spin_orbit_per_eV_per_atom": 0.49, "dimensions_of_bonding": 3, "is_polar": false, "nearest_neighbours_Å": {"Pd–Sn": 2.6, "La–Pd": 3.24, "La–Sn": 3.33}, "neighbours": {"La1": "6 Pd (4 at 3.24 and 2 at 3.41 Å) and 6 Sn (2 at 3.33 and 4 at 3.40 Å)", "La2": "6 Sn (2 at 3.33, 2 at 3.34 and 2 at 3.42 Å) and 11 Pd at 3.44 to 3.82 Å", "Pd1": "4 Sn (2 at 2.66 and 2 at 2.78 Å), 4 Pd at 3.01 Å and 4 La at 3.61 Å", "Pd2": "4 Sn (2 at 2.67 and 2 at 2.77 Å), 5 Pd (1 at 2.87, 2 at 3.01 and 2 at 3.20 Å) and 3 La (1 at 3.41, 1 at 3.44 and 1 at 3.67 Å)", "Pd3": "4 Sn (1 at 2.60, 1 at 2.67 and 2 at 2.73 Å), 5 Pd (1 at 2.87, 2 at 3.12 and 2 at 3.16 Å) and 3 La (2 at 3.46 and 1 at 3.70 Å)", "Pd4": "4 Sn (1 at 2.64, 1 at 2.68 and 2 at 2.72 Å), 3 Pd (1 at 2.85 and 2 at 3.25 Å) and 5 La (2 at 3.48, 1 at 3.82 and 2 at 3.92 Å)", "Pd5": "4 Sn (1 at 2.65, 2 at 2.77 and 1 at 2.84 Å), 5 Pd (1 at 2.85, 2 at 3.12 and 2 at 3.20 Å) and 3 La (2 at 3.24 and 1 at 3.75 Å)", "Sn1": "6 Pd at 2.64 to 2.77 Å and 3 La (1 at 3.33 and 2 at 3.42 Å)", "Sn2": "7 Pd at 2.60 to 2.77 Å, 1 Sn at 3.24 Å and 2 La at 3.34 Å", "Sn3": "5 Pd at 2.67 to 2.84 Å, 1 Sn at 3.24 Å and 4 La (2 at 3.33 and 2 at 3.40 Å)"}, "lowest_mixture_of_other_formulas": [{"formula": "LaPd2Sn2", "space_group": "P4/nmm", "share_of_atoms": 0.595, "formation_energy_eV_per_atom": -0.861, "structure_is_by_analogy": true}, {"formula": "La2Pd9Sn3", "space_group": "Cmcm", "share_of_atoms": 0.333, "formation_energy_eV_per_atom": -0.752, "structure_is_by_analogy": true}, {"formula": "Pd2Sn", "space_group": "Pnma", "share_of_atoms": 0.071, "formation_energy_eV_per_atom": -0.528, "structure_is_from": "the Materials Project"}], "energy_above_that_mixture_meV_per_atom": 24}, "structure": {"cell": {"a": 17.582, "b": 4.351, "c": 10.519, "beta": 108.14}, "sites": [["La", "2a", 0, 0, 0], ["La", "4i", 0.1565, 0, 0.6977], ["Pd", "2d", 0, 0.5, 0.5], ["Pd", "4i", 0.0446, 0, 0.3392], ["Pd", "4i", 0.2146, 0, 0.3881], ["Pd", "4i", 0.3221, 0, 0.0347], ["Pd", "4i", 0.3808, 0, 0.8105], ["Sn", "4i", 0.1985, 0, 0.1273], ["Sn", "4i", 0.3606, 0, 0.5505], ["Sn", "4i", 0.4652, 0, 0.2235]], "relaxed_in": "r²SCAN", "before_relaxation": {"source": "a calculated one from the Alexandria database", "space_group": "C2/m", "cell": {"a": 17.783, "b": 4.382, "c": 10.526, "beta": 108.71}, "sites": [["La", "2a", 0, 0, 0], ["La", "4i", 0.1566, 0, 0.6999], ["Pd", "2d", 0, 0.5, 0.5], ["Pd", "4i", 0.0429, 0, 0.3418], ["Pd", "4i", 0.2134, 0, 0.3898], ["Pd", "4i", 0.3197, 0, 0.0339], ["Pd", "4i", 0.3825, 0, 0.8119], ["Sn", "4i", 0.1974, 0, 0.128], ["Sn", "4i", 0.361, 0, 0.5482], ["Sn", "4i", 0.4641, 0, 0.2206]]}}, "notes_on_the_results": {"notes": ["The crystal lies 35 meV per atom above another structure of this formula, one built by analogy with a form of CePd₃In₂, in space group Pnma. That structure has a formation energy of −0.813 eV per atom and 20.4 Å³ per atom, and is listed with 24 atoms in its primitive cell. On its own mesh of k-points, that structure's gap is zero in r²SCAN.", "No lower state came from starting with parallel or opposed spins."]}, "run_times": {"relaxation_and_ground_state": ["The learned potential PET-MAD, first guess at the structure, which DFT may not use (18 atoms): 17 s on 4 vCPUs (AMD EPYC).", "r²SCAN single point (18 atoms, 36 k-points, spin-polarised): 31 s on 4 vCPUs (AMD EPYC).", "r²SCAN single point, 11 runs: from 9 s (18 atoms, 96 k-points, light settings) to 37 s (36 atoms, 54 k-points, spin-polarised, light settings) on 16 vCPUs, summing to 3.7 min.", "r²SCAN relaxation (18 atoms, 120 k-points, 8 steps): 41 s on 16 vCPUs (AMD EPYC).", "r²SCAN single point with band energies (18 atoms, 120 k-points, bands at 196 k-points): 39 s on 16 vCPUs (AMD EPYC).", "r²SCAN single point with density of states (18 atoms, 60 k-points, 480-point k-mesh for the density of states): 26 s on 16 vCPUs (AMD EPYC).", "r²SCAN+SOC single point with density of states (18 atoms, 60 k-points, 480-point k-mesh for the density of states): 89 s on 16 vCPUs (AMD EPYC).", "Together these used 1.9 vCPU-hours."]}}